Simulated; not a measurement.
{"series": "Ions by the loss of NMe2 from Ti(NMe2)X3, in the gas", "what_changes": "the ligand X", "about": "These values are gathered from the members' own records, and the series may have further members that aren't given here. A pair of members is compared in the methods that have both. The methods disagree on it if two put it in opposite orders, each by more than any stated margin, and it's otherwise too close to tell if one is within that margin. Signs are counted likewise. A percentage is null where the mean size is within the margin. Agreement between methods doesn't show that they're right.", "quantities": [{"quantity": "the threshold at 0 K of dissociative attachment, with the electron on what is lost, in eV", "methods_and_checks": ["A threshold is the least energy that an electron has to bring for the parts at rest, with no barrier or resonance calculated, and a negative one means that the step gives out energy. Single points in PySCF, in a triple-zeta basis with diffuse functions (quadruple zeta for CCSD(T)), on ωB97X-D3(BJ) structures, with a shared spin–orbit shift and, unless the value is vertical, zero-point energy. A member may never have been made. Each ion has the lowest form that any start reached. Other isomers weren't searched for, and may lie lower. Thresholds of attachment aren't checked against measurements."], "members": [{"member": "e⁻ + TiF3(NMe2) → TiF3 + NMe2⁻ (X = F)", "ωB97M-V": 2.55, "PBE0-D3(BJ)": 2.68, "r²SCAN-D4": 2.87, "B2GP-PLYP-D3(BJ)": 2.84, "CCSD(T)": 2.87}, {"member": "e⁻ + TiCl3(NMe2) → TiCl3 + NMe2⁻ (X = Cl)", "note": "ωB97M-V is 0.49 eV from CCSD(T) for this value, so the main value is unsure.", "ωB97M-V": 2.43, "PBE0-D3(BJ)": 2.59, "r²SCAN-D4": 2.78, "B2GP-PLYP-D3(BJ)": 2.92, "CCSD(T)": 2.92}, {"member": "e⁻ + Ti(NH2)3(NMe2) → Ti(NH2)3 + NMe2⁻ (X = NH2, amido)", "note": "ωB97M-V is 0.38 eV from CCSD(T) for this value, so the main value is unsure.", "ωB97M-V": 2.58, "PBE0-D3(BJ)": 2.67, "r²SCAN-D4": 2.79, "B2GP-PLYP-D3(BJ)": 2.92, "CCSD(T)": 2.96}, {"member": "e⁻ + Ti(NMe2)(OH)3 → Ti(OH)3 + NMe2⁻ (X = OH, hydroxo)", "ωB97M-V": 2.39, "PBE0-D3(BJ)": 2.52, "r²SCAN-D4": 2.68, "B2GP-PLYP-D3(BJ)": 2.68, "CCSD(T)": 2.71}], "agreement": {"margin": 0.05, "all methods": {"on_each_member's_sign": {"agree": 4, "disagree": 0}, "on_each_pair's_order": {"agree": 2, "disagree": 2, "too_close_to_tell": 2}}, "PBE0-D3(BJ) against ωB97M-V": {"on_each_member's_sign": {"agree": 4, "disagree": 0}, "on_each_pair's_order": {"agree": 4, "disagree": 0, "too_close_to_tell": 2}, "mean_difference": 0.127, "mean_absolute_difference_as_percent_of_the_mean_size": 5.1, "mean_absolute_difference_in_changes_between_members_as_percent_of_their_mean_size": 30.4}, "r²SCAN-D4 against ωB97M-V": {"on_each_member's_sign": {"agree": 4, "disagree": 0}, "on_each_pair's_order": {"agree": 3, "disagree": 0, "too_close_to_tell": 3}, "mean_difference": 0.292, "mean_absolute_difference_as_percent_of_the_mean_size": 11.8, "mean_absolute_difference_in_changes_between_members_as_percent_of_their_mean_size": 65.2}, "B2GP-PLYP-D3(BJ) against ωB97M-V": {"on_each_member's_sign": {"agree": 4, "disagree": 0}, "on_each_pair's_order": {"agree": 2, "disagree": 1, "too_close_to_tell": 3}, "mean_difference": 0.352, "mean_absolute_difference_as_percent_of_the_mean_size": 14.2, "mean_absolute_difference_in_changes_between_members_as_percent_of_their_mean_size": 94.2}, "CCSD(T) against ωB97M-V": {"on_each_member's_sign": {"agree": 4, "disagree": 0}, "on_each_pair's_order": {"agree": 2, "disagree": 0, "too_close_to_tell": 4}, "mean_difference": 0.377, "mean_absolute_difference_as_percent_of_the_mean_size": 15.2, "mean_absolute_difference_in_changes_between_members_as_percent_of_their_mean_size": 82.6}}}, {"quantity": "the threshold at 0 K of dissociative ionisation, in eV", "methods_and_checks": ["A threshold is the least energy that an electron has to bring for the parts at rest, with no barrier or resonance calculated, and a negative one means that the step gives out energy. Single points in PySCF, in a triple-zeta basis with diffuse functions (quadruple zeta for CCSD(T)), on ωB97X-D3(BJ) structures, with a shared spin–orbit shift and, unless the value is vertical, zero-point energy. A member may never have been made. Each ion has the lowest form that any start reached. Other isomers weren't searched for, and may lie lower. The check that follows covers only the members that are marked as within it. On 16 measured thresholds of dissociative ionisation (of halomethanes, three hydrides and three carbonyls), ωB97M-V is off by a mean of 0.25 eV (2.1%), which passes the limit of 3% that was set beforehand, as do its trends."], "members": [{"member": "e⁻ + TiF3(NMe2) → TiF3⁺ + NMe2 + 2 e⁻ (X = F)", "ωB97M-V": 12.48, "PBE0-D3(BJ)": 12.44, "r²SCAN-D4": 12.32, "B2GP-PLYP-D3(BJ)": 12.66, "CCSD(T)": 12.79}, {"member": "e⁻ + TiCl3(NMe2) → TiCl3⁺ + NMe2 + 2 e⁻ (X = Cl)", "ωB97M-V": 12.07, "PBE0-D3(BJ)": 11.97, "r²SCAN-D4": 11.85, "B2GP-PLYP-D3(BJ)": 12.15, "CCSD(T)": 12.28}, {"member": "e⁻ + Ti(NH2)3(NMe2) → Ti(NH2)3⁺ + NMe2 + 2 e⁻ (X = NH2, amido)", "ωB97M-V": 9.53, "PBE0-D3(BJ)": 9.44, "r²SCAN-D4": 9.37, "B2GP-PLYP-D3(BJ)": 9.64, "CCSD(T)": 9.86}, {"member": "e⁻ + Ti(NMe2)(OH)3 → Ti(OH)3⁺ + NMe2 + 2 e⁻ (X = OH, hydroxo)", "ωB97M-V": 10.32, "PBE0-D3(BJ)": 10.26, "r²SCAN-D4": 10.21, "B2GP-PLYP-D3(BJ)": 10.43, "CCSD(T)": 10.59}], "agreement": {"margin": 0.05, "all methods": {"on_each_member's_sign": {"agree": 4, "disagree": 0}, "on_each_pair's_order": {"agree": 6, "disagree": 0}}, "PBE0-D3(BJ) against ωB97M-V": {"on_each_member's_sign": {"agree": 4, "disagree": 0}, "on_each_pair's_order": {"agree": 6, "disagree": 0}, "mean_difference": -0.0725, "mean_absolute_difference_as_percent_of_the_mean_size": 0.7, "mean_absolute_difference_in_changes_between_members_as_percent_of_their_mean_size": 2.0}, "r²SCAN-D4 against ωB97M-V": {"on_each_member's_sign": {"agree": 4, "disagree": 0}, "on_each_pair's_order": {"agree": 6, "disagree": 0}, "mean_difference": -0.163, "mean_absolute_difference_as_percent_of_the_mean_size": 1.5, "mean_absolute_difference_in_changes_between_members_as_percent_of_their_mean_size": 3.1}, "B2GP-PLYP-D3(BJ) against ωB97M-V": {"on_each_member's_sign": {"agree": 4, "disagree": 0}, "on_each_pair's_order": {"agree": 6, "disagree": 0}, "mean_difference": 0.12, "mean_absolute_difference_as_percent_of_the_mean_size": 1.1, "mean_absolute_difference_in_changes_between_members_as_percent_of_their_mean_size": 2.8}, "CCSD(T) against ωB97M-V": {"on_each_member's_sign": {"agree": 4, "disagree": 0}, "on_each_pair's_order": {"agree": 6, "disagree": 0}, "mean_difference": 0.28, "mean_absolute_difference_as_percent_of_the_mean_size": 2.5, "mean_absolute_difference_in_changes_between_members_as_percent_of_their_mean_size": 3.8}}}, {"quantity": "the threshold at 0 K of dissociative attachment, with the electron on what remains, in eV", "methods_and_checks": ["A threshold is the least energy that an electron has to bring for the parts at rest, with no barrier or resonance calculated, and a negative one means that the step gives out energy. Single points in PySCF, in a triple-zeta basis with diffuse functions (quadruple zeta for CCSD(T)), on ωB97X-D3(BJ) structures, with a shared spin–orbit shift and, unless the value is vertical, zero-point energy. A member may never have been made. Each ion has the lowest form that any start reached. Other isomers weren't searched for, and may lie lower. Thresholds of attachment aren't checked against measurements."], "members": [{"member": "e⁻ + TiF3(NMe2) → TiF3⁻ + NMe2 (X = F)", "note": "ωB97M-V is 0.45 eV from CCSD(T) for this value, so the main value is unsure. In the reference determinant of CCSD(T), TiF3⁻ is a mixture of spins (⟨S²⟩ is 0.57, against 0.00 for a pure singlet), which makes CCSD(T) less sure.", "ωB97M-V": 1.95, "PBE0-D3(BJ)": 2.19, "r²SCAN-D4": 2.42, "B2GP-PLYP-D3(BJ)": 2.38, "CCSD(T)": 2.4}, {"member": "e⁻ + TiCl3(NMe2) → TiCl3⁻ + NMe2 (X = Cl)", "note": "ωB97M-V is 0.76 eV from CCSD(T) for this value, so the main value is unsure. CCSD(T) is unsure, since its triples move it by 0.99 eV for this value.", "ωB97M-V": 0.71, "PBE0-D3(BJ)": 0.96, "r²SCAN-D4": 1.34, "B2GP-PLYP-D3(BJ)": 1.39, "CCSD(T)": 1.47}, {"member": "e⁻ + Ti(NH2)3(NMe2) → Ti(NH2)3⁻ + NMe2 (X = NH2, amido)", "note": "The methods disagree on the spin of Ti(NH2)3⁻: the triplet is lower in PBE0-D3(BJ) and B2GP-PLYP-D3(BJ), by up to 0.10 eV. The relaxed Ti(NH2)3⁻ is taken as the singlet in every method. ωB97M-V is 0.35 eV from CCSD(T) for this value, so the main value is unsure. Its own record has more doubts.", "ωB97M-V": 3.18, "PBE0-D3(BJ)": 3.28, "r²SCAN-D4": 3.33, "B2GP-PLYP-D3(BJ)": 3.6, "CCSD(T)": 3.53}, {"member": "e⁻ + Ti(NMe2)(OH)3 → Ti(OH)3⁻ + NMe2 (X = OH, hydroxo)", "ωB97M-V": 2.67, "PBE0-D3(BJ)": 2.86, "r²SCAN-D4": 2.96, "B2GP-PLYP-D3(BJ)": 2.96, "CCSD(T)": 2.92}], "agreement": {"margin": 0.05, "all methods": {"on_each_member's_sign": {"agree": 4, "disagree": 0}, "on_each_pair's_order": {"agree": 6, "disagree": 0}}, "PBE0-D3(BJ) against ωB97M-V": {"on_each_member's_sign": {"agree": 4, "disagree": 0}, "on_each_pair's_order": {"agree": 6, "disagree": 0}, "mean_difference": 0.195, "mean_absolute_difference_as_percent_of_the_mean_size": 9.2, "mean_absolute_difference_in_changes_between_members_as_percent_of_their_mean_size": 6.2}, "r²SCAN-D4 against ωB97M-V": {"on_each_member's_sign": {"agree": 4, "disagree": 0}, "on_each_pair's_order": {"agree": 6, "disagree": 0}, "mean_difference": 0.385, "mean_absolute_difference_as_percent_of_the_mean_size": 18.1, "mean_absolute_difference_in_changes_between_members_as_percent_of_their_mean_size": 19.9}, "B2GP-PLYP-D3(BJ) against ωB97M-V": {"on_each_member's_sign": {"agree": 4, "disagree": 0}, "on_each_pair's_order": {"agree": 6, "disagree": 0}, "mean_difference": 0.455, "mean_absolute_difference_as_percent_of_the_mean_size": 21.4, "mean_absolute_difference_in_changes_between_members_as_percent_of_their_mean_size": 14.5}, "CCSD(T) against ωB97M-V": {"on_each_member's_sign": {"agree": 4, "disagree": 0}, "on_each_pair's_order": {"agree": 6, "disagree": 0}, "mean_difference": 0.452, "mean_absolute_difference_as_percent_of_the_mean_size": 21.3, "mean_absolute_difference_in_changes_between_members_as_percent_of_their_mean_size": 20.0}}}]}